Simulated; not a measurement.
{"material": "amorphous Si₆₅La₃₅ oxynitride with 55% N", "nominal_atomic_percent": {"La": 14.4, "N": 32.38, "O": 26.49, "Si": 26.73}, "how_its_cells_were_made": "The learned potential PET-MAD-S 1.6 cooled 6 melts of about 100 atoms (starting temperature 3700 to 4100 K) at 81 to 91 K/ps, with its pressure corrected to DFT's, to 45% of their starting temperature, and then to 300 K in a few ps. VASP, in r²SCAN+rVV10 without spin, then relaxed each glass's atoms and volume at 0 K. Springs kept the hot anions from pairing. So fast a quench leaves more disorder than a real glass has, and the composition may really crystallise or unmix.", "cell": "Number 2 of 6. One cell's values scatter about the glass's.", "atoms_in_the_cell": {"La": 14, "N": 32, "O": 27, "Si": 27}, "structure": {"method": "A learned potential's quench, last relaxed in r²SCAN+rVV10 by our DFT code.", "cubic_cell_side_angstrom": 11.184, "positions_angstrom": {"La": [[4.77, 9.06, 5.68], [8.32, 0.49, 2.96], [6.04, 6.26, 0.48], [2.24, 7.77, 7.81], [8.55, 4.39, 8.88], [5.04, 10.35, 0.71], [1.61, 5.74, 10.98], [0.73, 3.9, 7.85], [5.97, 5.24, 4.32], [0.18, 3.08, 3.54], [4.0, 0.64, 8.4], [4.27, 4.28, 7.57], [8.92, 8.76, 8.72], [9.53, 0.61, 6.29]], "N": [[2.15, 4.42, 2.83], [5.01, 4.14, 2.36], [2.45, 10.89, 3.84], [7.15, 9.36, 1.61], [8.62, 7.64, 11.06], [7.36, 1.23, 5.14], [5.18, 1.92, 0.73], [10.96, 4.12, 10.28], [3.61, 6.23, 1.24], [8.26, 7.39, 3.63], [3.87, 9.31, 8.12], [9.63, 3.09, 1.44], [2.71, 1.46, 1.84], [9.07, 8.9, 6.18], [3.74, 9.02, 2.25], [2.7, 2.48, 7.43], [6.55, 8.36, 8.2], [1.06, 8.61, 2.95], [6.86, 9.35, 4.4], [2.92, 6.8, 3.98], [7.21, 3.91, 11.12], [4.84, 1.48, 3.61], [1.16, 4.86, 5.43], [2.84, 0.97, 10.57], [0.2, 7.39, 5.31], [10.24, 5.43, 10.31], [5.62, 7.2, 2.77], [0.27, 7.79, 0.16], [1.34, 10.3, 1.17], [2.18, 2.2, 4.6], [2.34, 8.92, 5.59], [7.21, 2.47, 2.43]], "O": [[8.71, 11.1, 8.46], [3.15, 3.75, 0.36], [3.87, 4.61, 5.2], [7.91, 5.11, 2.31], [10.13, 6.28, 1.82], [10.05, 1.19, 4.05], [9.98, 5.29, 4.18], [5.71, 2.73, 6.14], [0.12, 10.19, 5.52], [9.88, 9.42, 1.71], [7.01, 7.06, 5.96], [8.76, 10.4, 10.84], [4.66, 6.73, 6.96], [5.03, 8.11, 10.49], [5.31, 2.79, 9.33], [7.19, 1.25, 10.39], [2.34, 5.49, 8.73], [7.72, 4.13, 5.2], [4.84, 0.2, 6.04], [0.24, 1.99, 6.51], [9.63, 1.81, 10.04], [8.33, 2.64, 7.29], [10.18, 5.42, 6.94], [6.63, 5.54, 8.2], [11.17, 8.7, 7.73], [0.41, 1.67, 0.44], [5.62, 10.48, 9.7]], "Si": [[8.03, 3.6, 1.48], [8.56, 0.58, 9.91], [6.87, 8.37, 2.99], [10.91, 5.75, 5.52], [5.55, 2.53, 2.36], [2.52, 5.07, 4.39], [5.64, 1.29, 5.16], [10.43, 2.72, 0.04], [1.87, 1.69, 6.16], [1.78, 10.54, 5.41], [3.48, 4.61, 1.83], [1.61, 7.86, 4.39], [3.89, 7.35, 2.53], [10.06, 6.77, 0.23], [8.57, 9.13, 0.73], [9.09, 6.04, 3.02], [6.23, 2.56, 10.65], [0.27, 8.93, 1.42], [10.74, 8.74, 6.15], [2.27, 9.78, 2.57], [1.68, 0.67, 0.64], [3.06, 1.29, 3.52], [3.51, 2.13, 0.44], [6.22, 6.92, 7.43], [7.94, 8.24, 5.15], [7.41, 2.78, 5.95], [5.24, 8.99, 9.1]]}}, "density": {"method": "The volume that VASP's r²SCAN+rVV10 gave after the learned potential's quench.", "known_error": "It was 4% from the measured density (root mean square) in 45 oxide glasses and dense films.", "g_per_cm3": 4.25}, "thermal_conductivity": {"method": "Calculated by the harmonic theory of Allen and Feldman, in r²SCAN+rVV10 without spin, by our plane-wave PAW DFT code. That relaxed the cell's atoms again at its volume, to 0.003 eV/Å, and found its force constants by perturbation theory, at 500 eV and Γ. They were interpolated to 4×4×4 wavevectors, with the long-ranged forces of the Born charges. A mode's diffusivity sums its couplings to the others by the heat flux, and we gave that sum's delta function a Gaussian's standard deviation of 1.4 meV, which is four spacings of the lower half of the modes. The modes have Bose–Einstein statistics, and the structure is frozen at every temperature. Anharmonicity, the long free paths of sound waves, any electrons' heat and a film's interfaces are left out.", "known_error": "It usually reads low, and it failed its check on films. For about 55 bulk oxide glasses at room temperature, it gave a median 0.8 of the measured value, and 0.65 to 1.1 for eight in ten. About a quarter of those were measured as diffusivities, which we multiplied by our own heat capacities. For 19 oxide and nitride films the median was 0.8 too, but that range was 0.5 to 1.6, and it predicted the changes between one laboratory's films no better than assuming none. In–Zn and In–Ga–Zn oxides read 0.45 to 0.75, and no oxide of Hf or Zr could be checked. Other temperatures are nearly unchecked, and the cold values can be much lower still, as Si₃N₄'s was at 100 K.", "at_300_k_w_per_m_k": 0.709, "along_x_y_and_z_at_300_k_w_per_m_k": [0.813, 0.801, 0.514], "by_temperature_w_per_m_k": {"100 K": 0.348, "150 K": 0.482, "200 K": 0.581, "250 K": 0.654, "300 K": 0.709, "400 K": 0.784, "500 K": 0.829, "600 K": 0.858}}, "dielectric_response": {"method": "Perturbation theory in r²SCAN+rVV10 by our DFT code, on a shifted 2×2×2 mesh, with the ions' part from the harmonic modes at Γ. One soft mode can dominate that part in a cell.", "known_error": "These weren't themselves checked against measurements. In 356 oxide cells both constants were a median 2% above those of a method in VASP, whose static constant erred by about 25% against measured oxides. That one was 1.6 to 1.8 times too high for five of nine films with much La or Zr, and only 0.4 to 0.6 of the four highest measured constants, those of Nb₂O₅, SrTa₂O₆, LaLuO₃ and a bismuth borate.", "electronic_dielectric_constant": 3.99, "static_dielectric_constant": 14.5, "mean_born_charges_e": {"La": 4.06, "N": -2.52, "O": -2.23, "Si": 3.11}}, "run_times": ["r²SCAN+rVV10 relaxation, perturbation theory with a field and Allen–Feldman sums in our DFT code (100 atoms): 675 s on 16 vCPUs (AMD EPYC)."]}